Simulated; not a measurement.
{"formula": "ScSbSe3", "space_group": "R3m", "property": "electronic permittivity and Born charges", "method": {"name": "HSE06 perturbation theory, with the ions held, on the structure from r²SCAN+rVV10", "program": "dft", "known_error": "In our tests of HSE06 on 19 crystals without moments, the electronic permittivity was typically 2% from the measured one, and at worst 35% too low."}, "notes": ["Those differ slightly, which adds to the error of any difference between the runs, and can by itself fail a check.", "The indices and the reflectance, at normal incidence, hold well below the gap and above the vibrations, and the polarisability is by Clausius and Mossotti's relation. A single permittivity is a mean over directions, and the single index and the reflectance follow from the mean electronic permittivity. The principal indices are listed lowest first, and the birefringence is their spread.", "Tensors have x along a and y in the plane of a and b, and a Born tensor is that of the atom at its site's listed position, with a row for each direction of the field. An element's sites are numbered in the structure's order.", "The structure's stability wasn't tested in HSE06.", "The values leave out spin–orbit coupling.", "The remaining notes are on the crystal's structure and ground state.", "Without spin–orbit coupling, a narrow gap in r²SCAN+rVV10 of a compound of Sb, Te, Hg or Tl can be too wide as well as too narrow.", "With spin–orbit coupling a gap in r²SCAN+rVV10 is usually too narrow, so it needn't be nearer the real one than the gap without."], "caution": "Some of these results are doubtful; see the notes after them.", "values": {"electronic_permittivity": 11.4, "refractive_index": 3.38, "principal_refractive_indices": [2.902, 3.589, 3.589], "birefringence": 0.687, "reflectance_below_the_gap": 0.295, "electronic_polarisability_Å3_per_formula_unit": 23.6, "electronic_permittivity_tensor": [[12.9, 0, 0], [0, 12.9, 0], [0, 0, 8.42]], "born_charges_e": [{"site": "Sc", "mean": 3.75, "tensor": [[4.49, 0, 0], [0, 4.49, 0], [0, 0, 2.26]]}, {"site": "Sb", "mean": 4.73, "tensor": [[6.18, 0, 0], [0, 6.18, 0], [0, 0, 1.84]]}, {"site": "Se1", "mean": -2.7, "tensor": [[-3.04, 0, 0], [0, -3.04, 0], [0, 0, -2.01]]}, {"site": "Se2", "mean": -3.46, "tensor": [[-4.0, 0, 0], [0, -4.0, 0], [0, 0, -2.37]]}, {"site": "Se3", "mean": -2.32, "tensor": [[-3.62, 0, 0], [0, -3.62, 0], [0, 0, 0.28]]}]}, "structure": {"cell": {"a": 3.935, "c": 28.501}, "sites": [["Sc", "3a", 0, 0, 0], ["Sb", "3a", 0, 0, 0.2031], ["Se", "3a", 0, 0, 0.38], ["Se", "3a", 0, 0, 0.6077], ["Se", "3a", 0, 0, 0.8157]], "relaxed_in": "r²SCAN+rVV10", "starting_structure": "a calculated one, made by putting other elements into a structure from the Materials Project or the Crystallography Open Database and relaxing it with the learned potential PET-OMat"}, "ground_state": {"method": "r²SCAN+rVV10", "program": "dft", "energy_above_hull_meV_per_atom": 41, "magnetic_order": "none"}, "notes_on_the_results": {"notes": ["The field's k-mesh was a little too coarse. So HSE06's response is corrected by two thirds of the change that r²SCAN shows from that mesh to a converged one, since HSE06's electronic permittivity changed by about that share in our tests. Uncorrected, the mean electronic permittivity is 11.31.", "Where the gap without exact exchange is narrow or closed, as it is here, HSE06's electronic permittivity can be far off.", "The remaining notes are on the crystal's structure and ground state.", "Another structure of this formula, one from Alexandria in space group P2_1/m, lies 14 meV per atom below the crystal."]}, "run_times": {"this_property": ["HSE06 single point (5 atoms, 100 k-points): 18 s on 16 vCPUs (AMD EPYC).", "HSE06 DFPT permittivity and Born charges with their ground state (5 atoms, 100 k-points): 9.0 min on 16 vCPUs (AMD EPYC).", "HSE06 DFPT permittivity and Born charges with their ground state (5 atoms, 392 k-points): 41 min on 32 vCPUs (AMD EPYC).", "r²SCAN DFPT permittivity and Born charges with their ground state (5 atoms, 100 k-points): 2.6 min on 4 vCPUs (AMD EPYC).", "r²SCAN DFPT permittivity and Born charges with their ground state (5 atoms, 392 k-points): 3.1 min on 16 vCPUs (AMD EPYC).", "r²SCAN DFPT permittivity and Born charges with their ground state (5 atoms, 242 k-points, further k-points of its own for the field's response): 21 s on 16 vCPUs (AMD EPYC).", "Together these used 25 vCPU-hours."]}}